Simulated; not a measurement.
{"step": "H2O* + Cl* → HCl* + OH*", "face": "W(110)", "about": "Part of a network of reactions for the thermal atomic layer deposition of W on itself. The slab was cut from the crystal at rev-vdW-DF2's lattice (a = 3.172 Å), and is 6.7 Å thick, with its lowest 50% of atoms held. In rev-vdW-DF2's tests of this slab with Cl, CO and an adatom, a finer k-mesh than the energies' moved an energy of adsorption by up to 0.04 eV (2.1%), a wider cell (where the site was the same) by 0.010 eV (0.5%), and more held layers by 0.02 eV (0.8%), where the percentages are of those energies' mean size.", "method": "Plane-wave PAW DFT in our DFT code. rev-vdW-DF2 made the structures and vibrations, from starts that learned potentials proposed, and r²SCAN+rVV10, optB88-vdW and RPBE are single points on those structures. optB88-vdW is close kin to rev-vdW-DF2, so their agreement shows little, and RPBE has no dispersion, so it binds large fragments too weakly. A star marks what is adsorbed. Each fragment is alone in its cell on a clean face, where a film that grows is crowded and rough. Energies are electronic, with no zero-point energy unless they say so. The slab is W64, with its lowest 32 atoms held, in a cell of 1.14 nm² by 25 Å, with a dipole correction. Its k-mesh is 3×3 for structures and 3×3 for energies, which are extrapolated from a Gaussian smearing of 0.2 eV. Each energy had a search for lower electronic states. rev-vdW-DF2's also tested for a magnet, and the other methods have spin only where it found one. Wavenumbers are with the slab held still, so by the reduced mass the stretch of a bond to one of its atoms is too low, by up to about half where that atom is much the lighter. Reactants and products are each at their lowest found, and apart, from runs that aren't among those timed here. Atoms count as bonded within 1.22 times the sum of their covalent radii plus 0.1 Å, and hollows of different stacking aren't told apart.", "search": "The learned potential PET-MAD began 18 scans and 40 guesses with the bonds half made, and refined the lowest, which it also tried at 24 other places. Another learned potential climbed from 32 copies of the lowest tops. DFT tried 1 of the lowest paths, and a lower one may exist. Moves between sites and conformers are taken to be faster than the step. One calculator jumped between all these structures, which is the likely cause of any warning on its trajectory's energy.", "known_errors": ["Against 15 barriers of small molecules on Ru, Rh, Ir and NiAl, derived from measurements (three are those of functionals that match molecular beams, one of them RPBE), the mean absolute error was 0.41 eV (46% of the mean size) in rev-vdW-DF2, 0.50 (55%) in r²SCAN+rVV10, 0.35 (39%) in optB88-vdW and 0.16 (18%) in RPBE. On average rev-vdW-DF2 put the 7 from the gas 0.56 eV (77%) too low, the 5 splittings on the surface 0.29 eV (31%) too low and the 3 recombinations 0.28 eV (22%) too high. In rev-vdW-DF2, 29 differences between them of over 0.2 eV (0.87 on average) were 58% off, and 86% had the right sign. So rev-vdW-DF2 missed our pass mark (0.2 eV and 25%, with differences under 50% off and 85% right in sign). RPBE met it. Trends between faces are barely tested. No measured case had a halogen, a precursor or a large ligand, or was on Mo or a silicide.", "A random 162 steps were searched again on PET-MAD alone, about three times as hard and from another seed. In rev-vdW-DF2 its top was over 0.1 eV lower (about 14% of a typical barrier) in 24, and that much higher in 11. Only 10 of the lower ones were converged saddles that lead to the products, and those were at most 0.5 eV lower.", "As a test of the program alone, VASP made r²SCAN+rVV10 single points on the same structures for 1099 steps of smaller fragments without spin. Its barriers differed from our DFT code's by a mean 0.004 eV (0.6% of their mean size), and by at most 0.03."], "outcome": "The top is a saddle that was converged on DFT's forces, with a negative curvature along its mode. DFT relaxations from its two sides gave the structures before and after it. Those could stop at 0.05 eV/Å, so either may be a shelf and no true minimum.", "top_above_the_reactants_eV": {"r²SCAN+rVV10": 1.66, "optB88-vdW": 1.4, "RPBE": 1.35}, "reaction_energy_eV": {"rev-vdW-DF2": 1.05, "r²SCAN+rVV10": 1.11, "optB88-vdW": 1.01, "RPBE": 1.1, "range": "0.10 eV, 9% of their mean size (0.10 eV without RPBE)", "signs": "agree"}, "rates": {"about": "By transition-state theory, at kT/h over the highest in free energy of the top and the two sides, with no tunnelling, diffusion or count of equivalent paths. Where two fragments meet, a constant is per site, and is to be multiplied by both coverages. The adsorbate's atoms vibrate harmonically on a rigid slab, with imaginary modes and those under 50 cm⁻¹ raised to that, which understates the entropy of what is loosely bound.", "°C": [200, 300, 400], "forward": {"rev-vdW-DF2_zero_point_change_to_the_top_eV": -0.13, "rev-vdW-DF2_prefactor_over_the_top_at_300_°C_per_s": "2.4e+13", "log10_rate_constant_per_s": {"rev-vdW-DF2": [-1.1, 1.5, 3.3], "r²SCAN+rVV10": [-3.0, -0.1, 2.0], "optB88-vdW": [-0.2, 2.2, 3.9], "RPBE": [0.3, 2.7, 4.3], "range": [3.3, 2.8, 2.3], "range_without_RPBE": [2.8, 2.3, 1.9]}}, "backward": {"rev-vdW-DF2_zero_point_change_to_the_top_eV": -0.03, "rev-vdW-DF2_prefactor_over_the_top_at_300_°C_per_s": "9.1e+12", "log10_rate_constant_per_s": {"rev-vdW-DF2": [8.6, 9.4, 10.0], "r²SCAN+rVV10": [7.4, 8.4, 9.1], "optB88-vdW": [9.0, 9.8, 10.3], "RPBE": [10.5, 11.0, 11.3], "range": [3.1, 2.6, 2.2], "range_without_RPBE": [1.6, 1.4, 1.2]}}}, "in_rev-vdW-DF2": {"apart": {"H2O*": "O to 1 W", "Cl*": "Cl to 3 W", "HCl*": "Cl to 1 W", "OH*": "O to 3 W"}, "along_the_path": {"before": {"eV_against_the_top_on_the_structures_mesh": -1.46, "parting_O1–H2_Å": 0.98, "forming_H2–Cl4_Å": 2.63, "bonded": "O to 1 W; Cl to 3 W"}, "top": {"eV_against_the_top_on_the_structures_mesh": 0.0, "parting_O1–H2_Å": 3.77, "forming_H2–Cl4_Å": 1.3, "bonded": "O to 1 W; Cl to 1 W"}, "after": {"eV_against_the_top_on_the_structures_mesh": -0.07, "parting_O1–H2_Å": 4.32, "forming_H2–Cl4_Å": 1.31, "bonded": "O to 1 W; Cl to 1 W"}}, "at_the_top": {"bonds_to_the_slab_Å": {"O1–W(s)": [1.93], "Cl4–W(s)": [2.73]}, "own_bonds_Å": {"O1–H3": 0.97, "H2–Cl4": 1.3}, "bader_charge_e": -0.54, "bader_charges_e": {"O1": -1.1, "H2": 0.29, "H3": 0.56, "Cl4": -0.28}, "work_function_eV": {"clean": 5.02, "with_it": 4.5}, "d_band_centre_of_the_bonded_atoms_when_clean_eV": 0.0, "largest_move_of_a_slab_atom_Å": 0.23, "wavenumbers_cm-1": "139i 42 79 99 116 150 320 347 563 603 2670 3645", "structure_Å": "O1 0.00 0.00 2.16; H2 -2.94 -2.19 3.04; H3 0.48 0.69 2.65; Cl4 -1.75 -2.67 2.77; W(s) 0.05 0.04 0.23; W(s) -1.81 -2.58 0.04"}}, "run_times": ["a search for a fragment's poses with the learned potential PET-MAD (67 atoms): 95 s on 16 vCPUs (AMD EPYC).", "a search for a step's saddles with the learned potential PET-MAD (68 atoms): 1,087 s on 16 vCPUs (AMD EPYC).", "rev-vdW-DF2 search for a saddle and its ends in our DFT code, with the learned potential PET-MAD choosing the steps, 2 runs (68 atoms): 1,013 to 2,871 s each on 16 vCPUs (AMD EPYC, Intel Xeon).", "rev-vdW-DF2 relaxation of a slab in our DFT code (64 atoms): 78 s on 16 vCPUs (Intel Xeon).", "rev-vdW-DF2 single point on a slab in our DFT code, with a search for lower electronic states, 3 runs (64 to 68 atoms): 122 to 757 s each on 16 vCPUs (AMD EPYC, Intel Xeon).", "r²SCAN+rVV10 single point on a slab in our DFT code, with a search for lower electronic states, 2 runs (64 to 68 atoms): 151 to 270 s each on 16 vCPUs (AMD EPYC).", "optB88-vdW single point on a slab in our DFT code, with a search for lower electronic states, 2 runs (64 to 68 atoms): 45 to 170 s each on 16 vCPUs (AMD EPYC, Intel Xeon).", "RPBE single point on a slab in our DFT code, with a search for lower electronic states, 2 runs (64 to 68 atoms): 29 to 45 s each on 16 vCPUs (AMD EPYC).", "searches for saddles and their ends with a learned potential, and not DFT (68 atoms): 27 s on one shared H100.", "rev-vdW-DF2 force constants of an adsorbate by finite differences in our DFT code (68 atoms): 563 s on 16 vCPUs (AMD EPYC)."]}